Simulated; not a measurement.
{"formula": "V12AuAl3", "space_group": "Pmmm", "property": "orbital make-up of the electronic states", "method": {"name": "r²SCAN, with Löwdin's projections of the states", "program": "our DFT code", "known_error": "In our tests on 61 crystals, our DFT code and VASP agreed within 0.05 eV on a centre and 1 point on a share nine times in ten, but another choice of orbitals often changes a share by 10 to 60% of itself, and typically moves a centre by 0.1 eV, or by 0.3 for an early metal's d and 0.7 for a metal's p."}, "notes": ["Our DFT code projects the states on free atoms' orbitals, made orthogonal by Löwdin's method, and our own script averages over energy, so counts and shares are approximate.", "A shell's centre is the mean energy of the middle 80% of its filled states, over all its element's atoms, and its marks are the means around their 10% and 90% points. Its count includes its share of the bonds, so a formally empty shell has one too.", "Energies are from the Fermi level, and states are counted down to −12 eV, or −17 for V 3d and Al 3p. A shell may have gaps between its marks, so its centre is a mean and needn't be a level. Weight in a distant band can pull a mark far out, and the centre too.", "Densities of states are of both spins, and are converged to about 5%, except beside narrow peaks and in dips. Those at the Fermi level are averaged over about 0.1 eV, so beside a steep edge they take in its tail.", "The rest of the states lies in shells that aren't named, such as most elements' outer s, or in no orbital, as between the atoms. Most metals' empty p shells aren't projected on, so their neighbours' counts and shares take in part of that weight.", "These states are calculated without spin–orbit coupling, which would split Au 5d.", "The remaining notes are on the crystal's structure and ground state.", "r²SCAN can give a metal moments that are too large, or that the real one lacks, and can choose the wrong order."], "caution": "The crystal's structure or ground state is in some doubt; see the notes after the results.", "values": {"filled_shells": {"V 3d": {"electrons_per_atom": 4.0, "centre_eV": -1.45, "lower_mark_eV": -3.5, "upper_mark_eV": -0.3}, "Au 5d": {"electrons_per_atom": 9.4, "centre_eV": -6.08, "lower_mark_eV": -6.4, "upper_mark_eV": -4.9}, "Al 3p": {"electrons_per_atom": 2.6, "centre_eV": -2.67, "lower_mark_eV": -4.7, "upper_mark_eV": -0.9}}, "states_at_the_fermi_level_per_eV_per_atom": 1.12, "mean_states_per_eV_per_atom_in_ranges_from_the_fermi_level": {"−1.5 to 0 eV": 1.26, "−0.3 to 0 eV": 1.21, "0 to 0.3 eV": 0.97, "0 to 1.5 eV": 0.82}, "shares_at_the_fermi_level_percent": {"V 3d": 84, "Al 3p": 5, "Au 5d": 1, "the rest": 11}, "states_at_the_fermi_level_per_eV_per_atom_of_its_element": {"V 3d": 1.25, "Au 5d": 0.16, "Al 3p": 0.28}}, "structure": {"cell": {"a": 4.808, "b": 4.859, "c": 9.624}, "sites": [["V", "2i", 0.2483, 0, 0], ["V", "2j", 0.2595, 0, 0.5], ["V", "2r", 0, 0.5, 0.1248], ["V", "2r", 0, 0.5, 0.3707], ["V", "4v", 0.5, 0.2472, 0.2533], ["Au", "1f", 0.5, 0.5, 0], ["Al", "1h", 0.5, 0.5, 0.5], ["Al", "2q", 0, 0, 0.2507]], "relaxed_in": "r²SCAN", "starting_structure": "a calculated one from the Alexandria database"}, "ground_state": {"method": "r²SCAN", "program": "our DFT code", "energy_above_hull_meV_per_atom": 64, "magnetic_order": "antiferromagnetic"}, "notes_on_the_results": {"notes": ["Within 1.5 eV of the Fermi level the density of states, per eV and atom and averaged over about 0.1 eV, is highest (1.84) at −1.45 eV. It stays above half of that from −2.18 to +0.13 eV, which reaches beyond those 1.5 eV. Within 1.5 eV of the Fermi level it is lowest (0.57) at +0.80 eV.", "The remaining notes are on the crystal's structure and ground state.", "In its magnetic order, a distortion shifts atoms by up to 0.01 Å, which is averaged out in the structure that is given."]}, "run_times": {"this_property": ["Our DFT code, r²SCAN single point with density of states (32 atoms, 128 k-points, 686-point k-mesh for the density of states, spin-polarised): 7.5 min on 16 vCPUs (AMD EPYC)."]}}